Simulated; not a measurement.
{"subject": "Segregation of Ru in place of Sc to the coincidence interface of Al3Sc(111) with N-terminated TiN(111)", "series": ["Guests in place of Sc at the coincidence interface of Al3Sc(111) with N-terminated TiN(111), in which the guest changes", "Ru in place of Sc at the interfaces of Al3Sc (L12), in which the other material or the faces that meet changes"], "method": "Plane-wave PAW r²SCAN, at a cutoff of 510 eV, with no spin–orbit coupling, zero-point energy or entropy. The periodic cell has 156 sites and one guest for every 0.87 nm² of the interface, 10.0 Å from its images. Its size is fixed, and its second interface, whose atoms are held, is 13.0 Å away across the Al3Sc. The learned potential PET-MAD proposed forms at the interface from 24 starts. r²SCAN relaxed 2 of those forms, mostly the likeliest to be lowest. The perfect crystal, in a cell of 108 sites, was searched likewise. Throughout, the perfect crystal included, the guest replaces one Sc atom. It may prefer another sort of site, which isn't compared here. A guest beside a vacancy wasn't tried, and a large one may lie lower there. Nor was it tried on the sites of the TiN or inside that, where it may lie lower. Relaxations ran to 0.015 eV/Å, looser than the program's default, on 4 k-points with a Gaussian smearing of 0.25 eV. Each energy is a single point on 27 k-points, at a smearing of 0.15 eV, with a search for lower electronic states, extrapolated to no smearing. In those the program solves a few k-points and interpolates to the rest, which isn't its default, and the search's trials take a coarser mesh. The other cells' meshes are about as dense. The other methods are such single points on r²SCAN's lowest structures, scaled to their own volume of Al3Sc: PBEsol (480 eV, lengths × 0.9961) and RPBE (480 eV, lengths × 1.0128). Neighbours are an element's atoms up to 1.25 times as far as its nearest. A Bader charge is left out where the program warned that the basins are ill-defined. A segregation energy is a form's energy less that of the guest's lowest form in the perfect crystal, so a negative one means that the interface binds it. Whether the guest would dissolve or precipitate isn't tested.", "known_errors": "In our tests on 6 cases at interfaces, twice the area moved the lowest segregation energy by 0.04 eV on average (8% of the mean size, and at most 0.11 eV), and the change in the work of separation by 0.07 eV on average (8% of the mean size, and at most 0.18 eV). Harder searches on other potentials found a form over 0.05 eV lower, in the bulk or at the interface, in none of 20 random cases, and on the faces in 4 of 20. None of those tests had a compound wire or SiO2. ", "lab_check": "Too few measurements could be compared to pass or fail our segregation energies at interfaces. Against the only one, a loosely measured enthalpy at Al's interface with Al₂O₃, r²SCAN bound the guest too weakly, by 57% of the measured size.", "clean_interface": {"method": "r²SCAN", "surface_cells_of_wire_and_partner": [1, 4], "angle_between_their_shortest_lattice_vectors_deg": 0.0, "wire_strain_percent": 0, "partner_principal_strains_percent": [-3.4, -3.4], "wire_thickness_A": 13.0, "partner_thickness_A": 8.8, "wire_atoms_in_a_full_layer": 12, "wire_atoms_added_at_the_interface": 0, "wires_outer_layers": [{"atoms": 12, "spacing_from_the_partners_first_layer_A": 1.15}], "pairs_across_the_interface": {"Al-N": {"shortest_A": 1.98, "within_2.3_A": {"pairs_per_nm2": 31.1, "mean_A": 1.98}}, "Al-Ti": {"shortest_A": 2.95, "within_3.37_A": {"pairs_per_nm2": 31.1, "mean_A": 2.96}}, "Sc-N": {"shortest_A": 2.16, "within_2.89_A": {"pairs_per_nm2": 10.4, "mean_A": 2.16}}, "Sc-Ti": {"shortest_A": 3.1, "within_3.96_A": {"pairs_per_nm2": 10.4, "mean_A": 3.1}}}, "work_of_separation_J_m2": 4.72, "work_of_parting_one_layer_within_the_wire_J_m2": 2.67, "found_by": "learned potentials' searches over translations and the number of the wire's formula units, with the lowest forms relaxed in r²SCAN. The orientation and termination were chosen, and the interface was kept sharp."}, "in_the_perfect_crystal": [{"form": "in place of Sc", "r²SCAN": {"site_without_the_guest": {"neighbours": "12 Al at a mean 2.89 Å", "Voronoi_volume_A3": 17.1}, "guest_off_that_site_A": 0.52, "guest_to_neighbours_A": {"Al": [2.5, 2.5, 2.54, 2.75, 2.75, 2.81, 2.83, 2.87, 2.88]}, "guest_Voronoi_volume_A3": 15.7, "largest_move_of_the_host_A": 0.13, "guest_Bader_charge_e": -2.85}}], "at_the_interface": [{"form": "in place of Sc, 3.0 Å from the plane (the roomiest site)", "such_places_per_nm2": 3.46, "r²SCAN": {"site_without_the_guest": {"neighbours": "12 Al at a mean 2.91 Å and 6 N at a mean 4.36 Å", "Voronoi_volume_A3": 17.3}, "guest_off_that_site_A": 0.42, "guest_to_neighbours_A": {"Al": [2.51, 2.64, 2.65, 2.69, 2.69, 2.8, 2.81, 2.99, 3.0, 3.03, 3.04]}, "guest_Voronoi_volume_A3": 15.8, "largest_move_of_the_host_A": 0.13, "guest_Bader_charge_e": -2.69, "segregation_energy_eV": -0.44}}, {"form": "off its site, 2.1 Å from the plane, with one Sc site (the tightest) left empty 3.7 Å away", "such_places_per_nm2": 3.46, "r²SCAN": {"site_without_the_guest": {"neighbours": "3 N at a mean 2.16 Å and 9 Al at a mean 2.88 Å", "Voronoi_volume_A3": 13.5}, "guest_off_that_site_A": 3.73, "guest_to_neighbours_A": {"Al": [2.34, 2.35, 2.35, 2.37, 2.44, 2.45], "N": [2.95], "Sc": [3.17, 3.24, 3.41, 3.41, 3.49, 3.49]}, "guest_Voronoi_volume_A3": 13.3, "largest_move_of_the_host_A": 0.55, "segregation_energy_eV": 0.0}}], "lowest_form": {"segregation_energy_eV": {"r²SCAN": -0.44, "PBEsol": -0.42, "RPBE": -0.36}, "agreement": "The methods agree on the sign. In r²SCAN, PBEsol and RPBE the interface binds the guest. They span 0.08 eV, or 18% of the largest."}, "cohesion": {"method": "The cell is parted between its two materials by 13 Å of vacuum, with a dipole correction, and relaxed. The change in the work of separation is the guest's energy on the faces less that in its lowest form at the interface (Rice and Wang's measure), so a positive one strengthens it and a negative one embrittles it. This is ideal brittle parting, with no plasticity, and it matters only as far as the guest gathers there. r²SCAN relaxed 2 of the potential's forms on the faces. The two materials stay joined at the cell's second interface.", "lab_check": "This sort missed its lab check, of the sign of a guest's effect on adhesion. With the guest in the lowest form that counted on either face, r²SCAN (in some cases r²SCAN+rVV10) had the right sign in 12 of 13 cases where it lowers a measured adhesion, and in 6 of 11 where it raises one (3 of 11 before we found values on oxides' faces unsound, and stopped counting them). With the guest kept on the wire's face those were 9 of 13 and 9 of 11. Most of the measurements are loose, and a bare face can be far more reactive than a real one.", "doubts": ["Some of these results are doubtful; see the notes after them."], "with_the_guest_on_the_face_of_the_wire": {"form": "in place of Sc, 0.6 Å beneath the outermost plane of the face of Al3Sc, though open to the vacuum", "r²SCAN": {"site_without_the_guest": {"neighbours": "9 Al at a mean 2.88 Å"}, "guest_off_that_site_A": 0.43, "guest_to_neighbours_A": {"Al": [2.52, 2.53, 2.53, 2.86, 2.86, 2.87, 2.87, 2.87, 2.87]}, "largest_move_of_the_host_A": 0.1, "guest_Bader_charge_e": -2.63, "change_in_work_function_eV": -0.07, "segregation_energy_eV": -1.27}, "change_in_work_of_separation_eV_per_guest": {"r²SCAN": -0.83, "PBEsol": -0.8, "RPBE": -0.6}, "at_this_coverage": {"r²SCAN": {"J_m2": -0.15, "percent_of_the_clean_work": -3.2}}, "agreement": "The methods agree on the sign. In r²SCAN, PBEsol and RPBE it lowers the work of this parting, which may not be the easiest. They span 0.23 eV, or 28% of the largest."}, "with_the_guest_on_the_face_of_the_other_material": "No form there counted, so there's no value, though that parting may be the easier one.", "notes_on_the_results": {"doubts": ["The clean Al3Sc parts more easily within itself, so this isn't where the joint would break, and its own atoms may also gain by staying on the other face."]}}, "structure": {"about": "The lowest form at the interface, relaxed in r²SCAN, in Å, from the guest outwards. The interface is normal to z.", "cell": [[8.669, 5.005, 0.0], [-8.669, 5.005, 0.0], [2.89, -1.668, 21.847]], "atoms": "Ru 0.00 0.00 0.00; Al 0.01 -1.38 2.10; Al -1.38 -2.22 -0.36; Al 1.40 -2.22 -0.37; Al -1.39 1.04 2.05; Al 1.41 1.04 2.04; Al -2.76 0.26 -0.36; Al 2.78 0.26 -0.36; Al -1.39 2.63 -0.36; Al 1.41 2.63 -0.35; Al -1.38 -0.55 -2.64; Al 1.40 -0.55 -2.64; Al 0.01 1.87 -2.66; N -1.41 -0.58 3.20; N 1.43 -0.58 3.20; N 0.01 1.86 3.17; Sc -2.89 -1.44 1.91; Sc 2.91 -1.44 1.91; Sc 0.01 3.59 1.92; Sc 0.01 -3.14 -2.73; N 0.01 -3.10 3.08; Sc -2.92 1.94 -2.73; Sc 2.94 1.94 -2.73; Ti 0.01 0.24 4.54; N -2.88 1.90 3.10; N 2.90 1.90 3.10; Al -1.49 -3.96 2.09; Al 1.51 -3.96 2.09; Al 0.01 -4.75 -0.36; Al -4.35 -2.27 -0.35; Al 4.36 -2.27 -0.35; Al -4.35 1.04 2.09; Al 4.37 1.04 2.09; Al -2.86 -3.08 -2.70; Al -4.31 -0.58 -2.70; Al 4.32 -0.58 -2.70; Al 0.01 -1.42 -5.06; Ti -1.44 -2.27 4.52; Ti 1.46 -2.27 4.52; N -2.88 -3.14 3.23; Al -1.43 4.39 -2.71; N 2.90 -3.14 3.23; Ti -2.88 0.23 4.52; Al -1.43 1.08 -5.06; Al 1.45 1.08 -5.06; Ti 2.90 0.23 4.52; N -4.36 -0.58 3.23; Ti -1.43 2.73 4.52; N 4.38 -0.58 3.23; Ti 1.45 2.73 4.52; Sc -5.77 0.25 -0.34; Sc 5.79 0.25 -0.34; N 0.01 -1.44 5.76; Sc -2.88 -1.42 -5.10; N -1.44 1.07 5.76; N 1.46 1.07 5.76; Sc 2.90 -1.42 -5.10; Sc 0.01 3.58 -5.11; Al -5.78 -1.40 2.08; Al 5.79 -1.40 2.08; Ti 0.01 -4.78 4.52; Al -1.44 -3.93 -5.08; N -2.88 -1.44 5.74; N 2.90 -1.44 5.74; Ti -4.32 -2.27 4.52; Ti 4.34 -2.27 4.53; Al -5.79 1.93 -2.70; N 0.01 3.57 5.74; Al -4.33 1.07 -5.09; Al 4.35 1.07 -5.08; Al -2.88 3.58 -5.08; N -1.43 -3.93 5.76; N 1.45 -3.93 5.76; Ti -1.43 -0.60 7.00; Ti 1.45 -0.60 7.00; Ti 0.01 1.90 7.00; N -4.32 1.07 5.76; N 4.34 1.07 5.76; Ti -5.77 0.23 4.56; Ti 5.79 0.23 4.56; Sc 0.01 0.24 -7.45; Ti 0.01 -3.10 7.01; Al -7.22 -0.61 -2.71; Ti -2.88 1.90 7.01; Ti 2.90 1.90 7.01; Al -5.77 -1.42 -5.09; N -7.18 -0.58 3.23; N 7.20 -0.58 3.23; Al -1.44 -2.26 -7.46; Al 1.46 -2.26 -7.46; Al -2.88 0.23 -7.46; Al 2.90 0.23 -7.46; Al -1.43 2.75 -7.46; Al 1.45 2.75 -7.46; Ti -2.88 -3.10 7.00; Ti 2.90 -3.10 7.00; Ti -4.32 -0.60 7.01; Ti 4.34 -0.60 7.01; N 0.01 0.23 8.26; N -5.77 -1.44 5.76; N 5.79 -1.44 5.76; N -1.43 -2.27 8.25; N 1.45 -2.27 8.25; N -2.88 0.24 8.25; N 2.90 0.24 8.25; N -1.44 2.73 8.25; N 1.46 2.73 8.25; Al -7.21 1.08 -5.08; Al -4.31 -2.25 -7.47; Al -4.34 2.75 -7.47; Sc -5.77 0.24 -7.47; Sc 5.79 0.24 -7.47; N 0.01 -4.76 8.25; N -4.33 -2.27 8.25; Ti 0.01 -1.43 9.49; N 4.35 -2.27 8.25; Ti -1.43 1.06 9.49; Ti 1.45 1.06 9.49; Ti -2.88 -1.44 9.45; Ti 2.90 -1.43 9.45; Al -1.39 -0.57 -9.93; Al 1.41 -0.58 -9.93; Ti -7.22 -0.60 7.00; N -5.77 0.23 8.26; Ti 7.24 -0.60 7.00; N 5.79 0.23 8.26; Al 0.01 1.85 -9.93; Sc 0.01 -3.10 -9.74; Sc -2.88 1.90 -9.74; Sc 2.90 1.90 -9.74; Ti -1.44 -3.94 9.49; Ti 1.46 -3.94 9.49; Ti 4.35 1.06 9.49; Al -2.88 -3.15 -9.93; Al -4.37 -0.57 -9.93; Al 4.39 -0.58 -9.93; N -1.47 -0.62 10.79; N 1.48 -0.62 10.79; N 0.01 1.94 10.79; Al -1.48 4.43 -9.93; Ti 4.34 -3.94 9.49; Ti -5.77 -1.43 9.49; Ti 5.79 -1.43 9.49; N -2.88 -1.43 -10.92; N 2.90 -1.44 -10.92; Al -8.66 0.23 -7.46; N 0.01 3.57 -10.92; N -2.88 -3.07 10.79; N 2.90 -3.07 10.79; N -4.29 -0.62 10.79; Al -5.77 1.85 -9.93; N 4.31 -0.62 10.79; N 1.42 -5.62 10.79; Al -7.17 -0.57 -9.93; Ti 8.68 -1.44 9.45; N 7.26 -0.62 10.79"}, "run_times": ["relaxations with the learned potential PET-MAD, which propose the guest's sites, 3 runs (108 to 156 atoms): 72 to 145 s each on 16 vCPUs (AMD EPYC, Intel Xeon).", "r²SCAN relaxation, 11 runs (108 to 156 atoms): 79 to 461 s each on 8 vCPUs (AMD EPYC, AMD EPYC 9755, Intel Xeon).", "r²SCAN single point, with a search for lower electronic states, in the DFT code, 2 runs (108 atoms): 355 to 1,092 s each on 8 vCPUs (AMD EPYC, Intel Xeon).", "PBEsol stresses of the perfect crystal, for its lattice, in the DFT code (4 atoms): 5 s on 16 vCPUs (AMD EPYC).", "PBEsol single point, with a search for lower electronic states, in the DFT code, 2 runs (108 atoms): 122 to 137 s each on 8 vCPUs (AMD EPYC).", "RPBE stresses of the perfect crystal, for its lattice, in the DFT code (4 atoms): 5 s on 16 vCPUs (AMD EPYC).", "RPBE single point, with a search for lower electronic states, in the DFT code, 2 runs (108 atoms): 84 to 166 s each on 8 vCPUs (AMD EPYC).", "r²SCAN single point, with a search for lower electronic states, in the DFT code, 6 runs (156 atoms): 594 to 1,078 s each on 16 vCPUs (AMD EPYC, Intel Xeon).", "PBEsol single point, with a search for lower electronic states, in the DFT code, 3 runs (156 atoms): 227 to 469 s each on 16 vCPUs (AMD EPYC, Intel Xeon).", "PBEsol single point, with a search for lower electronic states, in the DFT code, 2 runs (156 atoms): 19 to 27 s each on one H200.", "RPBE single point, with a search for lower electronic states, in the DFT code, 3 runs (156 atoms): 389 to 625 s each on 16 vCPUs (AMD EPYC, Intel Xeon).", "RPBE single point, with a search for lower electronic states, in the DFT code, 2 runs (156 atoms): 25 to 43 s each on one H200."]}